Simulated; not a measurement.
{"formula": "Sr2DyNbO6", "space_group": "P2_1/c", "property": "band gap", "method": {"name": "HSE06, without phonons or spin–orbit coupling", "program": "our DFT code", "known_error": "In our tests on 35 oxides of early transition metals to which it gave over 4 eV, HSE06's gap was always wider than the measured one, mostly an edge of absorption, by 1.0 eV on average."}, "notes": ["HSE06's band edges were sought on its k-mesh, at points where the ground state's bands lie at or near their edges, and where its own levels pointed to a narrower gap. So a place that symmetry doesn't fix is usually taken from those bands, and is only rough.", "Real 4f levels can lie within the gap, and absorb light below it.", "Coordinates of k are in the reciprocal axes of the conventional cell.", "The remaining notes are on the crystal's structure and ground state.", "Dy is calculated as trivalent, with its 4f electrons held in the core, so their moment and levels are left out. Its PAW file is pslibrary's, regenerated with an added f projector that was set by agreement with VASP."], "structure": {"cell": {"a": 5.805, "b": 5.886, "c": 10.067, "beta": 125.01}, "sites": [["Sr", "4e", 0.2582, 0.0375, 0.7496], ["Dy", "2a", 0, 0, 0], ["Nb", "2d", 0.5, 0, 0.5], ["O", "4e", 0.1839, 0.0243, 0.2654], ["O", "4e", 0.2673, 0.6966, 0.0415], ["O", "4e", 0.3511, 0.2251, 0.0451]], "relaxed_in": "r²SCAN", "starting_structure": "a calculated one from the Open Quantum Materials Database"}, "values": {"band_gap_eV": 4.87, "gap_type": "indirect", "valence_top_at": "near k = (0.17, 0, −0.33)", "conduction_bottom_at": "Γ", "least_direct_gap_eV": 4.92, "least_direct_gap_at": "Γ"}, "ground_state": {"method": "r²SCAN", "program": "our DFT code", "energy_above_hull_meV_per_atom": 0, "band_gap_eV": 3.83, "magnetic_order_without_4f_moments": "none"}, "notes_on_the_results": {"notes": ["At their nearest, the two edges' k-points lie 0.22 Å⁻¹ apart."]}, "run_times": {"this_property": ["Our DFT code, HSE06 single point with band energies (20 atoms, 24 k-points, bands at 5 k-points): 65 s on 16 vCPUs (AMD EPYC)."]}}